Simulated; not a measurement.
{"formula": "Sc4ZnC2S", "space_group": "P-6m2", "property": "Bader charges", "method": {"name": "r²SCAN, with Bader's analysis of the density", "program": "our DFT code", "known_error": "In our tests on over 100 crystals, our DFT code's and VASP's mean charges of an element differed by 0.01 e in the median, and by about 0.3 e at most, in perchlorates, where our DFT code's match a calculation with all the electrons."}, "notes": ["Sites are numbered by element in the order of the structure's list, and are given only where an element's atoms differ by 0.05 e or more.", "A Bader charge is not an oxidation state: in a salt it's usually smaller, and in an alloy it also counts how the atoms share the space.", "Our own script averages the atoms' charges, and gives any maximum of the density on a bond between two like atoms of a non-metal or metalloid to those atoms.", "Electrons between the atoms, as in an electride, count as an atom's unless the density has a maximum there.", "The remaining notes are on the crystal's structure and ground state.", "r²SCAN can give a metal moments that are too large, or that the real one lacks, and can choose the wrong order."], "caution": "The crystal's structure or ground state is in some doubt; see the notes after the results.", "values": {"mean_charges_e": {"Sc": 1.7, "Zn": -0.99, "C": -2.21, "S": -1.39}, "charges_of_unlike_sites_e": {"Sc1": 1.76, "Sc2": 1.64}, "mean_basin_volumes_Å3": {"Sc": 10.5, "Zn": 28.7, "C": 18.2, "S": 23.0}}, "structure": {"cell": {"a": 3.401, "c": 12.983}, "sites": [["Sc", "2g", 0, 0, 0.3643], ["Sc", "2h", "1/3", "2/3", 0.1767], ["Zn", "1a", 0, 0, 0], ["C", "2i", "2/3", "1/3", 0.2683], ["S", "1d", "1/3", "2/3", 0.5]], "relaxed_in": "r²SCAN", "starting_structure": "a calculated one from the Open Quantum Materials Database"}, "ground_state": {"method": "r²SCAN", "program": "our DFT code", "energy_above_hull_meV_per_atom": 82, "magnetic_order": "antiferromagnetic", "kind_of_order_is_decided_in_this_method": false}, "notes_on_the_results": {"notes": ["The remaining notes are on the crystal's structure and ground state.", "The magnetic order is undecided, since the lowest states are too close to rank with confidence."]}, "run_times": {"this_property": ["Our DFT code, r²SCAN single point with Bader charges (16 atoms, 450 k-points, spin-polarised): 33 s on 16 vCPUs (AMD EPYC)."]}}